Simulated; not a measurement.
{"series": "HCOOH* → CHOH* + O* on Rh(211)", "what_changes": "the layer that covers the face", "about": "These values are gathered from the members' own records, and the series may have further members that aren't given here. A pair of members is compared in the methods that have both. The methods disagree on it if two put it in opposite orders, each by more than any stated margin, and it's otherwise too close to tell if one is within that margin. Signs are counted likewise. A percentage is null where the mean size is within the margin. Agreement between methods doesn't show that they're right.", "quantities": [{"quantity": "the top above the free molecule, in eV", "methods_and_checks": ["Plane-wave PAW DFT. rev-vdW-DF2 made the structures and vibrations, from starts that learned potentials proposed, and r²SCAN+rVV10, optB88-vdW and RPBE are single points on those structures. optB88-vdW is close kin to rev-vdW-DF2, so their agreement shows little. RPBE has no dispersion, so it binds large fragments too weakly, to the slab and to each other. A star marks what is adsorbed. Energies are electronic, with no zero-point energy unless they say so. PET-MAD ran with D3 dispersion. A covered cell keeps its whole layer, and no barrier to getting through that is counted. Against 15 barriers of small molecules on Ru, Rh, Ir and NiAl, derived from measurements (three are those of functionals that match molecular beams, one of them RPBE), the mean absolute error was 0.41 eV (46% of the mean size) in rev-vdW-DF2, 0.50 (55%) in r²SCAN+rVV10, 0.35 (39%) in optB88-vdW and 0.16 (18%) in RPBE. On average rev-vdW-DF2 put the 7 from the gas 0.56 eV (77%) too low, the 5 splittings on the surface 0.29 eV (31%) too low and the 3 recombinations 0.28 eV (22%) too high. In rev-vdW-DF2, 29 differences between them of over 0.2 eV (0.87 on average) were 58% off, and 86% had the right sign. So rev-vdW-DF2 missed our pass mark (0.2 eV and 25%, with differences under 50% off and 85% right in sign). RPBE met it. Trends between faces are barely tested. No measured case had a halogen, a precursor or a large ligand, or was on Mo or a silicide. That check is of clean faces. Among spectators only two values were checked, water's binding among O on Ru and CO's barrier to burning among O on Rh (with 0.44 of a layer, against the measured 0.5), and the mean absolute error was 0.18 eV (20% of the mean size) in rev-vdW-DF2, 0.33 (37%) in r²SCAN+rVV10, 0.18 (21%) in optB88-vdW and 0.27 (30%) in RPBE. These are too few for a pass."], "members": [{"member": "none", "rev-vdW-DF2": -0.1, "r²SCAN+rVV10": -0.26, "optB88-vdW": -0.12, "RPBE": 0.77}, {"member": "(Cp)*, 3 in the cell, or 1.7 a nm² (Cp is cyclopentadienyl, C5H5)", "note": "Its own record lists doubts.", "rev-vdW-DF2": 0.14, "r²SCAN+rVV10": -0.11, "optB88-vdW": 0.13, "RPBE": 1.29}, {"member": "(EtCp)*, 3 in the cell, or 1.7 a nm² (EtCp is ethylcyclopentadienyl, C7H9)", "note": "Its own record lists doubts.", "rev-vdW-DF2": -0.15, "r²SCAN+rVV10": -0.32, "optB88-vdW": -0.22, "RPBE": 0.86}, {"member": "(MeCp)*, 3 in the cell, or 1.7 a nm² (MeCp is methylcyclopentadienyl, C6H7)", "note": "Its own record lists doubts. ", "rev-vdW-DF2": -0.18, "r²SCAN+rVV10": -0.33, "optB88-vdW": -0.23, "RPBE": 0.77}, {"member": "acac*, 3 in the cell, or 1.7 a nm² (acac is acetylacetonate, C5H7O2)", "note": "Its own record lists doubts.", "rev-vdW-DF2": -0.01, "r²SCAN+rVV10": -0.14, "optB88-vdW": -0.02, "RPBE": 0.9}, {"member": "hfac*, 3 in the cell, or 1.7 a nm² (hfac is hexafluoroacetylacetonate, C5HO2F6)", "note": "Its own record lists doubts. ", "rev-vdW-DF2": -0.02, "r²SCAN+rVV10": -0.17, "optB88-vdW": -0.07, "RPBE": 0.99}, {"member": "CH2CHCH2*, 3 in the cell, or 2.8 a nm²", "note": "Its own record lists doubts. ", "rev-vdW-DF2": 0.53, "r²SCAN+rVV10": 0.25, "optB88-vdW": 0.51, "RPBE": 1.92}, {"member": "Cl*, 6 in the cell, or 5.6 a nm²", "note": "Its own record lists doubts.", "rev-vdW-DF2": 1.03, "r²SCAN+rVV10": 0.85, "optB88-vdW": 1.0, "RPBE": 2.26}, {"member": "CO*, 10 in the cell, or 9.4 a nm²", "note": "Its own record lists doubts.", "rev-vdW-DF2": 1.2, "r²SCAN+rVV10": 0.94, "optB88-vdW": 1.37, "RPBE": 3.1}], "agreement": {"margin": 0.05, "all methods but RPBE": {"on_each_member's_sign": {"agree": 6, "disagree": 1, "too_close_to_tell": 2}, "on_each_pair's_order": {"agree": 31, "disagree": 0, "too_close_to_tell": 5}}, "all methods": {"on_each_member's_sign": {"agree": 3, "disagree": 6}, "on_each_pair's_order": {"agree": 29, "disagree": 1, "too_close_to_tell": 6}}, "r²SCAN+rVV10 against rev-vdW-DF2": {"on_each_member's_sign": {"agree": 6, "disagree": 1, "too_close_to_tell": 2}, "on_each_pair's_order": {"agree": 32, "disagree": 0, "too_close_to_tell": 4}, "mean_difference": -0.192, "mean_absolute_difference_as_percent_of_the_mean_size": 51.5, "mean_absolute_difference_in_changes_between_members_as_percent_of_their_mean_size": 11.0}, "optB88-vdW against rev-vdW-DF2": {"on_each_member's_sign": {"agree": 7, "disagree": 0, "too_close_to_tell": 2}, "on_each_pair's_order": {"agree": 32, "disagree": 0, "too_close_to_tell": 4}, "mean_difference": -0.01, "mean_absolute_difference_as_percent_of_the_mean_size": 12.8, "mean_absolute_difference_in_changes_between_members_as_percent_of_their_mean_size": 11.2}, "RPBE against rev-vdW-DF2": {"on_each_member's_sign": {"agree": 4, "disagree": 3, "too_close_to_tell": 2}, "on_each_pair's_order": {"agree": 31, "disagree": 0, "too_close_to_tell": 5}, "mean_difference": 1.16, "mean_absolute_difference_as_percent_of_the_mean_size": 310.1, "mean_absolute_difference_in_changes_between_members_as_percent_of_their_mean_size": 59.7}}}]}